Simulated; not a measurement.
{"formula": "HfZrO4", "space_group": "P-1", "property": "a dopant's or impurity's charge states, levels and formation energy", "of": {"defect": "Al on Hf's site"}, "series": ["Guests on Hf's site in HfZrO4 (P-1)", "Al on Hf's site in different crystals"], "results": {"r²SCAN": {"method": {"name": "r²SCAN supercell at one k-point, searched from several starting structures in PBEsol, corrected for its size, and set against HSE06's band edges, with the energies of the states that are stable or nearly so from a larger supercell of 144 atoms", "program": "VASP 6.6.1 for the supercells and the alignment of the band edges, and our DFT code for the host's permittivities, gap in HSE06 and competing phases, with our own scripts for the search, the relaxations and the size correction", "known_error": "As it's run here, 23 levels of single acceptors were 0.20 eV from measured ones on average, or 48% of their mean depth, and mostly too deep. It gave no value for 1 more, which may be the harder ones. The tests of the method as it's run here weren't blind: the calculation, and our rules for which values count, were refined after results on those cases had been seen, though nothing was fitted to them. With earlier builds and no larger supercell, a blind test missed our pass mark on 15 acceptors, whose depths were 0.20 eV from measured ones on average (75% of the mean depth), and mostly too large. Localised holes have come out as much as 0.8 eV too deep, which for Zn in Ga₂O₃ was 108% of the measured depth. Formation energies were checked only for 8 interstitial 3d metals in Si, and were 0.43 eV (16%) from measured ones on average, and mostly too low.", "formation_energies": "They are VASP's, all lowered by 0.16 eV, which is our DFT code's difference from it on single points at a charge of −1, each with its own elements. That is because VASP's PAW files here are lighter."}, "values": {"host_band_gap_in_HSE06_eV": 5.38, "stable_charges": [1, 0, -1], "transition_levels": [{"charges": "+1/0", "rests_on": "the carrier's orbital in the distorted cell without it, which avoids self-interaction", "above_valence_band_eV": 0.99, "below_conduction_band_eV": 4.38}, {"charges": "0/-1", "rests_on": "the carrier's orbital in the distorted cell without it, which avoids self-interaction", "above_valence_band_eV": 1.09, "below_conduction_band_eV": 4.29, "kind": "hole localised at the defect"}], "formation_energy_with_fermi_level_at_valence_band_top_eV": {"+1": 1.71, "0": 2.7, "-1": 3.79}, "formation_energy_with_fermi_level_in_mid_gap_eV": 1.1, "growth_for_these_energies": {"favours_the_defect": "most", "chemical_potentials_from_elements_at_0_K_eV": {"Al": -6.62, "Hf": -9.21}, "in_equilibrium_with": ["O₂ gas at 1000 K and 1 bar", "solid Al₂O₃ from the Materials Project", "solid HfO₂ from the Materials Project"]}, "unpaired_electrons": {"+1": 0, "0": 1, "-1": 0}, "capture_of_a_carrier": {"charge_before": 0, "captures": "electron", "zero_phonon_line_eV": 4.29, "relaxation_energy_eV": 1.22, "mean_phonon_energy_meV": 53, "huang_rhys_factor": 23.0, "classical_barrier_to_nonradiative_capture_eV": 1.93, "emission_peak_if_radiative_eV": 3.07, "emission_width_at_300_K_eV": 0.68}, "further_charges_may_be_stable": true}, "bader_charges": {"method": "Bader's partition of r²SCAN's density in our DFT code, on VASP's structures and spins, in units of e. They are usually much smaller than formal charges.", "by_the_cell's_charge": {"+1": {"guest": 2.6, "atom_that_it_replaces": 2.73, "nearest_neighbours": [{"element": "O", "count": 5, "mean_charge": -1.32, "in_the_perfect_crystal": -1.35}]}, "−1": {"guest": 2.59, "atom_that_it_replaces": 2.73, "nearest_neighbours": [{"element": "O", "count": 6, "mean_charge": -1.43, "in_the_perfect_crystal": -1.35}]}}}, "second_code": {"method": "Our DFT code repeated the stable states in r²SCAN as single points on VASP's structures and spins, with its own PAW files and its own energies of the elements. It then searched each for a lower electronic state, with the spin free and the atoms held. The structures, the band edges, any change in a larger supercell and any hydrogen-like estimate are taken from the first calculation, so those aren't checked. For a localised carrier only the closed shell at its structure was repeated, since its energy is taken from that.", "levels_above_valence_band": {"(+1/0)": {"VASP_eV": 0.99, "dft_eV": 1.05, "difference_as_percent_of_the_gap": 1.1}, "(0/−1)": {"VASP_eV": 1.09, "dft_eV": 1.11, "difference_as_percent_of_the_gap": 0.3}}, "formation_energy_from_the_elements_in_mid_gap": {"VASP_eV": 3.86, "dft_eV": 3.69, "difference_as_percent": -4.2}, "search_by_charge": {"+1": "It found no state more than 0.05 eV lower.", "−1": "It found no state more than 0.05 eV lower."}}}, "HSE06": {"method": {"name": "HSE06 supercell at one k-point, with the atoms relaxed from where r²SCAN left them after a search in PBEsol, and corrected for its size, with r²SCAN's changes of energy in a larger supercell of 144 atoms", "program": "Our DFT code, after the semilocal runs in VASP 6.6.1, with our own scripts for the search, the relaxations and the size correction", "known_error": "As it's run here, 22 levels of single acceptors were 0.12 eV from measured ones on average, or 29% of their mean depth. It gave no value for 2 more, which may be the harder ones. The tests of the method as it's run here weren't blind: the calculation, and our rules for which values count, were refined after results on those cases had been seen, though nothing was fitted to them. It usually binds a localised hole less deeply than the study in r²SCAN does."}, "values": {"host_band_gap_eV": 5.45, "stable_charges": [1, -1], "transition_levels": [{"charges": "+1/-1", "above_valence_band_eV": 1.25, "below_conduction_band_eV": 4.2}], "further_charges_may_be_stable": true}}, "DD-RSH-CAM": {"method": {"name": "DD-RSH-CAM supercell at one k-point, with the atoms relaxed from where r²SCAN left them after a search in PBEsol, and corrected for its size, with r²SCAN's changes of energy in a larger supercell of 144 atoms", "program": "Our DFT code, after the semilocal runs in VASP 6.6.1, with our own scripts for the search, the relaxations and the size correction", "known_error": "As it's run here, 20 levels of single acceptors were 0.53 eV from measured ones on average, or 122% of their mean depth, and mostly too deep. We count that as a miss. It gave no value for 4 more, which may be the harder ones. The tests of the method as it's run here weren't blind: the calculation, and our rules for which values count, were refined after results on those cases had been seen, though nothing was fitted to them. Localised holes have come out over 1 eV too deep, which for Li in MgO is over 150% of the measured depth."}, "values": {"host_band_gap_eV": 6.53, "stable_charges": [1, -1], "transition_levels": [{"charges": "+1/-1", "above_valence_band_eV": 2.03, "below_conduction_band_eV": 4.5}], "further_charges_may_be_stable": true}}}, "formation_energy_from_the_elements_in_mid_gap": {"about": "The guest comes from its element at 0 K, and any atom that it replaces returns to its own, so no compound limits their chemical potentials. The Fermi level is in the middle of HSE06's gap, and each method has its own lowest charge there. The elements have r²SCAN's structures and magnetic orders in each method, but for weak moments and moves worth under 0.05 eV, and any change that r²SCAN found in a larger supercell is added in each. Unless it's noted otherwise, the r²SCAN and rev-vdW-DF2 values are VASP's, shifted by our DFT code's difference from it on single points in r²SCAN. The HSE06 value comes from the same code and supercells as its levels, with no dispersion forces. The rev-vdW-DF2 value comes from single points in VASP on r²SCAN's structures and spins, at each charge within 0.5 eV of the lowest in r²SCAN. HSE06's and rev-vdW-DF2's formation energies haven't been checked against measurements. HSE06's value rests on elemental Hf, and a hybrid is poorly suited to a metal with partly filled d bands.", "r²SCAN": {"program": "VASP, shifted towards our DFT code", "charge": -1, "energy_eV": 3.69}, "HSE06": {"program": "our DFT code", "charge": -1, "energy_eV": 3.77, "by_charge_with_fermi_level_at_valence_band_top_eV": {"+1": 3.99, "−1": 6.5}}, "rev-vdW-DF2": {"program": "VASP, shifted towards our DFT code", "charge": -1, "energy_eV": 3.31}, "agreement": {"on_the_sign": "they agree", "spread_eV": 0.46, "spread_as_percent_of_the_mean_size": 13}}, "explaining_quantities": {"about": "These are for the first supercell, and the charges that came out stable, except those whose energy is only an estimate. Each functional relaxes from the last one's structure, and stops once it's predicted to gain under 8 meV more (16 in r²SCAN, after its first step), so distances may be a few hundredths of an Å off its own minimum, or still the last one's. One k-point can split bonds that should be equal, by as much as 6% for a soft centre in a narrow gap, and so a splitting of that size doesn't show a real distortion. A guest's move off its site may be false too. Orbitals are Kohn–Sham ones at the supercell's one k-point, which misses the band edges, and count from that functional's own valence-band top with no correction for the cell's charge, so they aren't transition levels. The nearest atoms needn't all be bonded.", "host_band_edges_on_r²SCAN's_structure_with_the_mean_potentials_aligned": {"r²SCAN": {"valence_band_top_eV": 0.0, "conduction_band_bottom_eV": 4.29}, "HSE06": {"valence_band_top_eV": -0.7, "conduction_band_bottom_eV": 4.68}}, "host_static_permittivity_in_r²SCAN_principal_values": [15.5, 19.6, 21.4], "r²SCAN": {"moments_and_shares": "within VASP's atomic spheres", "nearest_atoms_of_the_replaced_atom_Å": {"O": [2.04, 2.05, 2.13, 2.14, 2.15, 2.23, 2.25]}, "by_charge": {"+1": {"nearest_atoms_Å": {"O": [1.82, 1.86, 1.9, 1.92, 1.99, 2.33, 2.76]}, "guest_off_its_site_Å": 0.45, "largest_move_of_a_host_atom_Å": 1.12, "the_cell's_moment_μB": 0, "highest_filled_orbital": {"eV": -0.08, "percent_on_the_guest": 0}, "lowest_empty_orbital": {"eV": 3.6, "percent_on_the_guest": 0}}, "0": {"nearest_atoms_Å": {"O": [1.85, 1.94, 1.97, 2.0, 2.04, 2.04, 2.91]}, "guest_off_its_site_Å": 0.34, "largest_move_of_a_host_atom_Å": 0.34, "percent_of_the_trapped_carrier_on_the_guest": 0}, "-1": {"no_atom_moved_in_this_functional": true, "nearest_atoms_Å": {"O": [1.86, 1.94, 1.96, 2.07, 2.07, 2.14, 2.82]}, "guest_off_its_site_Å": 0.25, "largest_move_of_a_host_atom_Å": 0.33, "the_cell's_moment_μB": 0, "highest_filled_orbital": {"eV": 0.03, "percent_on_the_guest": 0}, "lowest_empty_orbital": {"eV": 4.51, "percent_on_the_guest": 1}}}}, "HSE06": {"moments_and_shares": "Hirshfeld's and Voronoi's, in our DFT code", "nearest_atoms_of_the_replaced_atom_Å": {"O": [2.05, 2.06, 2.14, 2.14, 2.16, 2.24, 2.25]}, "by_charge": {"+1": {"nearest_atoms_Å": {"O": [1.86, 1.9, 1.91, 1.98, 2.36, 2.74]}, "guest_off_its_site_Å": 0.46, "largest_move_of_a_host_atom_Å": 1.13, "the_cell's_moment_μB": 0, "highest_filled_orbital": {"eV": -0.08, "percent_on_the_guest": 0}, "lowest_empty_orbital": {"eV": 5.45, "percent_on_the_guest": 1}}, "-1": {"nearest_atoms_Å": {"O": [1.86, 1.93, 1.96, 2.06, 2.07, 2.14, 2.82]}, "guest_off_its_site_Å": 0.24, "largest_move_of_a_host_atom_Å": 0.33, "the_cell's_moment_μB": 0, "highest_filled_orbital": {"eV": 0.03, "percent_on_the_guest": 0}, "lowest_empty_orbital": {"eV": 5.69, "percent_on_the_guest": 1}}}}, "DD-RSH-CAM": {"moments_and_shares": "Hirshfeld's and Voronoi's, in our DFT code", "nearest_atoms_of_the_replaced_atom_Å": {"O": [2.05, 2.06, 2.13, 2.14, 2.15, 2.26, 2.26]}, "by_charge": {"+1": {"nearest_atoms_Å": {"O": [1.8, 1.85, 1.9, 1.9, 1.98, 2.37, 2.74]}, "guest_off_its_site_Å": 0.47, "largest_move_of_a_host_atom_Å": 1.15, "the_cell's_moment_μB": 0, "highest_filled_orbital": {"eV": -0.08, "percent_on_the_guest": 0}, "lowest_empty_orbital": {"eV": 6.63, "percent_on_the_guest": 0}}, "-1": {"nearest_atoms_Å": {"O": [1.85, 1.91, 1.95, 2.04, 2.06, 2.17, 2.85]}, "guest_off_its_site_Å": 0.25, "largest_move_of_a_host_atom_Å": 0.35, "the_cell's_moment_μB": 0, "highest_filled_orbital": {"eV": 0.03, "percent_on_the_guest": 0}, "lowest_empty_orbital": {"eV": 6.78, "percent_on_the_guest": 1}}}}}, "structure": {"host": {"relaxed_in": "r²SCAN", "relaxed_by": "our DFT code", "cell": {"a": 5.133, "b": 5.204, "c": 5.312, "alpha": 89.89, "beta": 80.57, "gamma": 89.85}, "sites": [["Hf", "2i", 0.2229, 0.4587, 0.2084], ["Zr", "2i", 0.2246, 0.0427, 0.7095], ["O", "2i", 0.0505, 0.7554, 0.9784], ["O", "2i", 0.052, 0.7403, 0.4782], ["O", "2i", 0.4289, 0.167, 0.3435], ["O", "2i", 0.4318, 0.3345, 0.8447]], "starting_structure": "an ordered model of a disordered alloy, made by putting other elements into a structure from the Materials Project or the Crystallography Open Database and relaxing it with the learned potential PET-OMat"}, "defect_in_r²SCAN": {"supercell_vectors_Å": [[-6.006, 5.199, -5.218], [-6.042, -5.209, -5.214], [-3.35, 0.023, 10.493]], "the_16_nearest_atoms_from_the_guest_by_charge_Å": {"+1": [["O", 1.67, 0.73, -0.01], ["O", -1.07, 1.17, -0.97], ["O", 0.12, -1.5, 1.16], ["O", 0.72, -1.01, -1.46], ["O", -0.69, 1.0, 1.58], ["O", -1.69, -1.42, -0.73], ["O", -1.13, -1.54, 2.0], ["Hf", 2.44, 0.05, -1.9], ["Zr", -2.22, 2.22, 0.68], ["Hf", -2.68, 0.02, -1.91], ["O", 1.28, 1.54, -2.65], ["Zr", -0.46, -2.49, -2.28], ["O", -3.48, 0.79, -0.09], ["Zr", -0.4, 2.71, -2.34], ["O", 1.2, 3.36, 0.97], ["Zr", 2.9, 2.22, 0.67]], "0": [["O", 1.62, 0.9, -0.06], ["O", 0.7, -0.83, -1.61], ["O", -1.09, 1.32, -0.97], ["O", -0.69, 1.05, 1.56], ["O", 1.01, -1.5, 0.94], ["O", -1.53, -1.22, -0.59], ["O", -1.32, -1.47, 2.14], ["Hf", 2.42, 0.21, -1.93], ["Zr", -2.23, 2.32, 0.69], ["Zr", -0.48, -2.34, -2.29], ["Hf", -2.72, 0.22, -1.9], ["O", 1.25, 1.72, -2.66], ["O", -3.5, 0.9, -0.06], ["Zr", -2.25, -2.76, 0.72], ["Zr", -0.46, 2.84, -2.35], ["Zr", 2.85, 2.36, 0.67]], "-1": [["O", 1.56, 1.01, -0.13], ["O", 0.64, -0.7, -1.69], ["O", 0.93, -1.49, 0.89], ["O", -1.61, -1.1, -0.69], ["O", -0.76, 1.18, 1.52], ["O", -1.18, 1.45, -1.03], ["O", -1.43, -1.3, 2.05], ["Hf", 2.35, 0.35, -2.01], ["Zr", -0.56, -2.21, -2.38], ["Zr", -2.29, 2.44, 0.63], ["Hf", -2.78, 0.36, -1.97], ["O", 1.17, 1.85, -2.73], ["Zr", -2.31, -2.63, 0.65], ["Zr", 0.29, -2.19, 2.81], ["O", 3.43, -1.18, -0.78], ["O", -3.57, 1.02, -0.12]]}}}, "notes": {"on all the methods": ["Charges from +1 to −1 were calculated, in a supercell of 72 atoms whose images lie 9.5 Å apart. There, at one mean-value k-point, away from Γ, VASP relaxed 46 defect structures with PBEsol, and then, with r²SCAN, the best at each charge that the defect held. A relaxation stops, often at its first step in the second functional, once it is predicted to gain under 4 meV more in the first or 8 meV in the second (16 after its first step), and that gain is counted. One that runs out of steps may have up to 50 meV left. The size correction (after Kumagai and Oba) uses a static permittivity of 16 to 21 by axis. Of the structures in PBEsol, 16 began from random distortions, at charges of +1 and −1, and six of these came to no usable end. Where PBEsol left other forms near the best there, the lowest few were relaxed in r²SCAN too. That stage found no clearly lower state that is counted.", "The search didn't go past a charge of +1, at which two O are bonded to each other. Such a state can often take a further hole, so a higher charge may be stable.", "This Al has no valence electron left to give once the defect's charge is −1, so at +1 the further holes are on the host's atoms.", "Only the nearest neighbours are listed, so longer bonds may be left out.", "Every value leaves out spin–orbit coupling, which in r²SCAN hardly changes the host's gap.", "The host was relaxed with its symmetry kept. On a coarser k-mesh that both codes took, VASP's gap with the supercell's PAW files differs from our DFT code's in HSE06 by −0.027 eV (−0.5%), and in DD-RSH-CAM by −0.047 eV (−0.7%). The conduction-band bottom is set by our DFT code's gap, so depths below it from VASP's cells would change by as much against VASP's own.", "DD-RSH-CAM's share of exact exchange comes from the electronic permittivity in r²SCAN, and wasn't made self-consistent. Fitted to the screening in the random-phase approximation on r²SCAN's bands, its inverse range is 1.49 Å⁻¹.", "The search can still miss a lower structure. In 91 settled defects of a random sample, twelve further random starting structures at each charge that they held lowered the least energy at some Fermi level by over 0.1 eV in 11, in r²SCAN's first supercell. The median of those falls was 0.4 eV (17% of the gap), and the largest 1.9 eV. Counting unstable charges too, 27 of 424 states fell by over 0.1 eV. This record's values include no such further random structures.", "To scale any error here, 0.1 eV is 1.9% of this crystal's gap in HSE06. The tests and other runs of ours that the methods' notes cite mostly used earlier builds of the programs."], "on r²SCAN": ["Aligned by the mean electrostatic potential, HSE06's valence-band top lies 0.70 eV below r²SCAN's, and its conduction-band bottom 0.39 eV above r²SCAN's, whose gap is 4.29 eV with the supercell's settings. Unless it is said below, a deep level stays put while those edges move, so its depth changes by that edge's shift.", "With r²SCAN, VASP also relaxed the states that are stable or nearly so in a larger supercell, of 144 atoms whose images lie 12.4 Å apart, and corrected them likewise. That changed their energies by +0.07 eV at +1, +0.01 eV at 0 with the hole trapped and +0.03 eV at −1. The results include those changes, while the structures and the relaxation that follows a capture are the first cell's. Any other charge takes the change of the nearest one that was repeated without a trapped carrier. Counting from the valence-band top, the first cell alone gave (+1/0) at 1.05 eV; (0/−1) at 1.07 eV.", "At the level (0/−1) the hole is localised on a single O (one with 1 Al and 2 Zr neighbours). Its energy is taken from the orbital that it empties, in the distorted cell with that orbital filled, since r²SCAN would spread it out, and moves with the valence-band top from r²SCAN to HSE06.", "At a charge of −1, it has 6 O at 1.86 to 2.14 Å, where Hf had 7 O at 2.04 to 2.25 Å (of which 1 O is now 2.82 Å away). At a charge of +1, it has 6 O at 1.82 to 2.33 Å, where Hf had 7 O at 2.04 to 2.25 Å (of which 1 O is now 2.76 Å away), and lies 0.4 Å off the site, and one O atom has moved 1.1 Å off its site, and two O have formed a bond of 1.51 Å. At a charge of 0 the defect has the localised hole. 76% of its orbital is on one O. The O's bond to Al, of 1.96 Å, lengthens by 0.08 Å, and its 2 bonds to Zr, of 2.10 to 2.15 Å, lengthen by between 0.15 and 0.23 Å.", "At a charge of 0 the defect can capture an electron from the conduction-band bottom, which frees 4.29 eV. The atoms then move, by 2.4 amu^½ Å in mass-weighted distance, and give 1.22 eV to phonons, so the emission peaks at 3.07 eV. Of that relaxation, 0.36 eV is the correction for the cell's size, mostly for the ions' polarisation beyond it. The motion and its forces are only those within the cell. By the forces that set off that motion, the phonons' mean energy is 53 meV, and so the Huang–Rhys factor is 23. That makes the band 0.60 eV wide at half its height in the cold, and 0.68 eV at 300 K. The two states' parabolas cross 1.9 eV up, which is the classical barrier to capture without light. Any error in HSE06's gap passes into these energies. Stiff modes rule the phonons' mean energy, so the Huang–Rhys factor is a lower bound. The electron is taken from its band's edge, though by this method it first traps itself in this crystal, by 0.17 eV, which would lower the zero-phonon line by as much. In our tests of an earlier version of this method in GaN, emission peaks were 0.15 to 0.9 eV too low, or 4 to 26% of its gap.", "By this method a hole also traps itself in the perfect crystal, by 0.35 eV, so no more than the rest of its depth binds it to the defect.", "O₂ is taken as no richer than at 1000 K and 1 bar, and all else is at 0 K. With the Fermi level less than 1.59 eV below the conduction-band bottom its energy is below zero, so it would form until it had pushed the Fermi level back.", "The charge 0 is stable by only 0.05 eV, which is within this method's error, so it may not be stable at all. HSE06 often makes so wide a gap too narrow, by a few tenths of an eV or, in the widest, by over 2 eV, so levels may lie further from one edge or both than is given, and one just inside the true gap may be missed. The edges' error also passes into the formation energies of charged states, and of those with a shallow or localised carrier.", "The chemical potentials rest on energies at 0 K in r²SCAN, by our DFT code, of the elements, the host and any competing phases, each relaxed within its symmetry and searched for lower magnetic states in small cells. Those phases were picked from lists of known and predicted crystals by earlier calculations and learned potentials' estimates, so one may have been missed. Unmeasured cells that seem to be only the host with a little of the guest weren't counted.", "Between the charges +1 and −1 this Al's Bader charge changes by only 0.01 e, so the carriers that make that difference probably lie mostly on the host's atoms."], "on HSE06": ["Our DFT code then relaxed the perfect cell and four of the defect's structures in HSE06, on the same lattice. The perfect cell's atoms moved by up to 0.02 Å, which gained 0.10 eV, and the defect's structures were given the same moves beforehand. The valence-band top and the gap of 5.45 eV are HSE06's by our DFT code for the crystal's own cell, whose atoms were relaxed likewise, but on a k-mesh and with its symmetry kept. That widened the gap by 0.07 eV.", "At each structure's end our DFT code searched for a lower electronic state, with the net spin free. The atoms were held in that search, so it can miss a state that is lower only once they have moved. For the states that count it found none more than 0.03 eV lower.", "With r²SCAN, VASP also relaxed the states that are stable or nearly so in a larger supercell, of 144 atoms whose images lie 12.4 Å apart, and corrected them likewise. That changed their energies by +0.07 eV at +1, +0.01 eV at 0 and +0.03 eV at −1. HSE06 wasn't run in that cell, and its energies at those charges are given the same changes. Any other charge takes the change of the nearest one that was repeated without a trapped carrier. Where its own hole is spread and not trapped, that state takes the change of the one without it.", "As the Fermi level rises through the gap, the defect's charge goes from +1 to −1. (+1/−1) lies 1.25 eV above the valence-band top and 4.20 eV below the conduction-band bottom. It takes more than one electron at once (negative U), and there the charge 0 lies 0.35 eV higher.", "Counting from the valence-band top, the study from r²SCAN's energies, in HSE06's gap of 5.38 eV on r²SCAN's structure, has (+1/0) at 0.99 eV; (0/−1) at 1.09 eV. That study's energy at a charge of 0 isn't plain r²SCAN's, whose self-interaction tends to spread a carrier. The trapped hole's energy is taken from its orbital, as calculated in the same structure without that carrier.", "At a charge of −1, it has 6 O at 1.86 to 2.14 Å, where Hf had 7 O at 2.05 to 2.25 Å (of which 1 O is now 2.82 Å away).", "The defect's own relaxation in HSE06 gained 0.04 eV at +1, 0.03 eV at 0 and 0.01 eV at −1. With self-interaction taken out, the study in r²SCAN traps a hole 1.09 eV from the valence-band top, at a charge of 0. Methods can differ by half an eV or more on such a carrier, even on one structure.", "The following capture's numbers are only for information, and aren't settled, since one of its two states isn't counted as stable. At a charge of 0 the defect can capture an electron from the conduction-band bottom, which frees 4.55 eV. The atoms then move, by 2.7 amu^½ Å in mass-weighted distance, and give 1.45 eV to phonons, so the emission peaks at 3.10 eV. Of that relaxation, 0.37 eV is the correction for the cell's size, mostly for the ions' polarisation beyond it. The motion and its forces are only those within the cell. By the forces that set off that motion, the phonons' mean energy is 53 meV, and so the Huang–Rhys factor is 28. That makes the band 0.65 eV wide at half its height in the cold, and 0.74 eV at 300 K. The two states' parabolas cross 1.7 eV up, which is the classical barrier to capture without light. Any error in HSE06's gap passes into these energies. This capture is at the level (0/−1), 0.90 eV above the valence-band top and 4.55 eV below the conduction-band bottom. That isn't among the levels above, since the state at a charge of 0 misses being stable by 0.35 eV where it comes nearest. In that state, with one unpaired electron and 82% of the atoms' spin on one O, it has 6 O at 1.85 to 2.07 Å, where Hf had 7 O at 2.05 to 2.25 Å (of which 1 O is now 2.92 Å away), and lies 0.4 Å off the site.", "HSE06 often makes so wide a gap too narrow, by a few tenths of an eV or, in the widest, by over 2 eV, so levels may lie further from one edge or both than is given, and one just inside the true gap may be missed."], "on DD-RSH-CAM": ["Our DFT code then relaxed the perfect cell and four of the defect's structures in DD-RSH-CAM, on the same lattice. The perfect cell's atoms moved by up to 0.06 Å, which gained 0.20 eV, and the defect's structures were given the same moves beforehand. The valence-band top and the gap of 6.53 eV are DD-RSH-CAM's by our DFT code for the crystal's own cell, whose atoms were relaxed likewise, but on a k-mesh and with its symmetry kept. That widened the gap by 0.14 eV. DD-RSH-CAM's share of exact exchange falls from 100% at short range to 21% at long range, which is the inverse of the crystal's electronic permittivity, and is half way between at 0.3 Å. Where a band edge is made of d levels whose shell isn't full, DD-RSH-CAM's gap can be far too wide: by 1 to 3 eV in the monoxides from MnO to NiO (Liu et al., 2020, J. Phys.: Condens. Matter 32, 015502). In our tests it is 0.7 eV too wide in TiO₂, whose shell is empty, and in LiCoO₂, whose cobalt has no moment, it is 6.5 eV where HSE06 gives 4.2.", "At each structure's end our DFT code searched for a lower electronic state, with the net spin free. The atoms were held in that search, so it can miss a state that is lower only once they have moved. For the states that count it found none more than 0.03 eV lower.", "With r²SCAN, VASP also relaxed the states that are stable or nearly so in a larger supercell, of 144 atoms whose images lie 12.4 Å apart, and corrected them likewise. That changed their energies by +0.07 eV at +1, +0.01 eV at 0 and +0.03 eV at −1. DD-RSH-CAM wasn't run in that cell, and its energies at those charges are given the same changes. Any other charge takes the change of the nearest one that was repeated without a trapped carrier. Where its own hole is spread and not trapped, that state takes the change of the one without it.", "As the Fermi level rises through the gap, the defect's charge goes from +1 to −1. (+1/−1) lies 2.03 eV above the valence-band top and 4.50 eV below the conduction-band bottom. It takes more than one electron at once (negative U), and there the charge 0 lies 0.17 eV higher.", "Counting from the valence-band top, the study from r²SCAN's energies, in HSE06's gap of 5.4 eV, has (+1/0) at 0.99 eV; (0/−1) at 1.09 eV. That puts (+1/0) 4.38 eV and (0/−1) 4.29 eV below HSE06's conduction-band bottom. That study's energy at a charge of 0 isn't plain r²SCAN's, whose self-interaction tends to spread a carrier. The trapped hole's energy is taken from its orbital, as calculated in the same structure without that carrier.", "At a charge of −1, it has 6 O at 1.85 to 2.17 Å, where Hf had 7 O at 2.05 to 2.26 Å (of which 1 O is now 2.85 Å away). At a charge of +1, it has 5 O at 1.80 to 1.98 Å, where Hf had 7 O at 2.05 to 2.26 Å (of which 2 O are now 2.37 to 2.74 Å away), and lies 0.5 Å off the site, and one O atom has moved 1.2 Å off its site, and two O have formed a bond of 1.44 Å.", "The defect's own relaxation in DD-RSH-CAM gained 0.08 eV at +1, 0.07 eV at 0 and 0.03 eV at −1. With self-interaction taken out, the study in r²SCAN traps a hole 1.09 eV from the valence-band top, at a charge of 0. Methods can differ by half an eV or more on such a carrier, even on one structure.", "The following capture's numbers are only for information, and aren't settled, since one of its two states isn't counted as stable. At a charge of 0 the defect can capture an electron from the conduction-band bottom, which frees 4.67 eV. The atoms then move, by 2.9 amu^½ Å in mass-weighted distance, and give 1.60 eV to phonons, so the emission peaks at 3.07 eV. Of that relaxation, 0.37 eV is the correction for the cell's size, mostly for the ions' polarisation beyond it. The motion and its forces are only those within the cell. By the forces that set off that motion, the phonons' mean energy is 52 meV, and so the Huang–Rhys factor is 31. That makes the band 0.68 eV wide at half its height in the cold, and 0.78 eV at 300 K. The two states' parabolas cross 1.5 eV up, which is the classical barrier to capture without light. Any error in DD-RSH-CAM's gap passes into these energies. This capture is at the level (0/−1), 1.86 eV above the valence-band top and 4.67 eV below the conduction-band bottom. That isn't among the levels above, since the state at a charge of 0 misses being stable by 0.17 eV where it comes nearest. In that state, with one unpaired electron and 88% of the atoms' spin on one O, it has 6 O at 1.85 to 2.08 Å, where Hf had 7 O at 2.05 to 2.26 Å (of which 1 O is now 2.95 Å away), and lies 0.4 Å off the site."]}, "run_times": ["HSE06 single point, with a search for lower states, in our DFT code (72 atoms): 23 s on one H200.", "HSE06 relaxation, with a search for lower states, in our DFT code (72 atoms): 20 s on one H200.", "HSE06 band edges of the host in our DFT code (12 atoms): 26 s on 16 vCPUs (AMD EPYC).", "HSE06 relaxation of the host's own cell in our DFT code (12 atoms): 180 s on 8 vCPUs (Intel Xeon).", "HSE06 band edges of the host in our DFT code (12 atoms): 40 s on 8 vCPUs (AMD EPYC).", "HSE06 relaxation, with a search for lower states, in our DFT code, 4 runs (72 atoms): 496 to 3,285 s each on 8 vCPUs (AMD EPYC, Intel Xeon).", "DD-RSH-CAM single point, with a search for lower states, in our DFT code (72 atoms): 27 s on one H200.", "DD-RSH-CAM relaxation, with a search for lower states, in our DFT code (72 atoms): 22 s on one H200.", "DD-RSH-CAM band edges of the host in our DFT code (12 atoms): 32 s on 16 vCPUs (AMD EPYC).", "DD-RSH-CAM relaxation of the host's own cell in our DFT code (12 atoms): 278 s on 8 vCPUs (Intel Xeon).", "DD-RSH-CAM band edges of the host in our DFT code (12 atoms): 132 s on 8 vCPUs (AMD EPYC).", "DD-RSH-CAM relaxation, with a search for lower states, in our DFT code, 4 runs (72 atoms): 725 to 6,582 s each on 8 vCPUs (AMD EPYC, Intel Xeon).", "HSE06 single point, with a search for lower states, in our DFT code (72 atoms): 187 s on 8 vCPUs (AMD EPYC).", "DD-RSH-CAM single point, with a search for lower states, in our DFT code (72 atoms): 351 s on 8 vCPUs (Intel Xeon).", "HSE06 single point of a reference in our DFT code, 2 runs (1 to 2 atoms): 11 to 61 s each on 8 vCPUs (AMD EPYC).", "r²SCAN single point, with a search for lower states, in our DFT code, 4 runs (72 atoms): 45 to 101 s each on 8 vCPUs (AMD EPYC).", "r²SCAN single point of a reference in our DFT code, 2 runs (1 to 2 atoms): 3 to 7 s each on 8 vCPUs (AMD EPYC)."]}